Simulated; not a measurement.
{"formula": "La6CoSn2S14", "space_group": "P3", "property": "refractive index and optical absorption", "method": {"name": "r²SCAN by independent particles, moved to HSE06's gap, without excitons, local fields, phonons or spin–orbit coupling", "program": "dft", "known_error": "We have no test on magnets, and in our tests on 54 other crystals with direct gaps over 1.2 eV, it missed the refractive index measured below the gap by 3% on average."}, "notes": ["HSE06 can open a false gap in a magnetic chalcogenide, pnictide or intermetallic compound of V, Cr, Fe, Co or Ni that is really a metal, or make a real gap far too wide: in one of our tests three times the measured one.", "The onsets share the error of HSE06's gap. In our tests on 44 magnetic insulators of 3d metals, HSE06 missed the measured gap, mostly an edge of absorption, by 0.7 eV on average, and was usually too wide.", "The remaining notes are on the crystal's structure and ground state.", "r²SCAN can choose the wrong magnetic order, or give one to a crystal that really has none."], "caution": "Some of these results are doubtful; see the notes after them.", "structure": {"cell": {"a": 10.321, "c": 6.061}, "sites": [["La", "3d", 0.1334, 0.3561, 0], ["La", "3d", 0.3547, 0.2197, 0.5015], ["Co", "1a", 0, 0, 0.7809], ["Sn", "1b", "1/3", "2/3", 0.4277], ["Sn", "1c", "2/3", "1/3", 0.9226], ["S", "1b", "1/3", "2/3", 0.8155], ["S", "1c", "2/3", "1/3", 0.3107], ["S", "3d", 0.0935, 0.2397, 0.5509], ["S", "3d", 0.0911, 0.5768, 0.2638], ["S", "3d", 0.2421, 0.1507, 0.0113], ["S", "3d", 0.5173, 0.091, 0.7582]], "relaxed_in": "r²SCAN", "starting_structure": "a guess, made by putting other elements into a known structure and scaling its cell"}, "values": {"refractive_index_at_long_wavelengths": 2.39, "electronic_permittivity": 5.69, "refractive_index_at_589_nm": 2.48, "refractive_index_at_589_nm_by_polarisation": {"across c": 2.48, "along c": 2.47}, "birefringence_at_long_wavelengths": 0.01, "birefringence_at_589_nm": 0.008, "abbe_number": 20, "onset_of_direct_absorption_at_1_per_μm_eV": 3.46, "onset_above_band_gap_eV": 0.43, "onset_of_direct_absorption_at_10_per_μm_eV": 4.34, "direct_absorption_at_589_nm_per_μm": 0, "efficiency_of_an_ideal_solar_cell_0.5_μm_thick_by_direct_absorption_percent": 1.8}, "ground_state": {"method": "r²SCAN", "program": "dft", "energy_above_hull_meV_per_atom": 11, "magnetic_order": "ferromagnetic", "kind_of_order_is_decided_in_this_method": false}, "notes_on_the_results": {"notes": ["Every transition is moved up by 1.70 eV, which makes the least direct gap 3.11 eV, as in HSE06. The band gap in HSE06 is 3.03 eV, and without phonons nothing is absorbed between the two.", "The transition across r²SCAN's least direct gap, at M, is forbidden or nearly so: its Kane energy 2|p|²/m is under 0.01 eV. The first transition at that point whose mean Kane energy is 1 eV or more lies 1.62 eV higher.", "Direct absorption that is under 1 per μm, but can still matter in a thick piece, begins at the least direct gap of 3.11 eV.", "Some polarisation reaches 1 per μm at 3.33 eV, and at 3.62 eV all of them do, a spread of 0.29 eV. By axis, it is first reached at 3.62 eV across c and 3.33 eV along c. In between, the strongest absorption falls back to 1.4 per μm, at 3.61 eV.", "Up to 10 eV, the mean ε₂, smoothed by 0.1 eV, has a peak of 9.6 at 7.7 eV.", "Sunlight (AM1.5G) offers 1.7 mA/cm² above the band gap of 3.03 eV, of which a film 500 nm thick on a mirror, with no reflection at its front, absorbs 0.7 by direct transitions. With only the radiative loss of a perfect absorber with that gap, a film's efficiency would be 1.8%. That is as uncertain as the absorption near the edge.", "The shift exceeds the gap that it corrects, so the strength of the absorption near the edge is uncertain. Where that absorption is strong, the index is uncertain too, even at long wavelengths. In a magnet one shift for all transitions is crude, and those within an ion's own shell, which colour many such crystals, are missing. r²SCAN misplaces the f levels of La, so the transitions from or to them are unreliable.", "The remaining notes are on the crystal's structure and ground state.", "The magnetic order is undecided, since the lowest states are too close to rank with confidence.", "Without a U, the gap in r²SCAN of a compound with moments on an open d shell can be several times too narrow."]}, "run_times": {"this_property": ["HSE06 single point with band energies (23 atoms, 16 k-points, bands at 1 k-point, spin-polarised): 2.6 min on 16 vCPUs (Intel Xeon).", "r²SCAN single point with independent-particle optics (23 atoms, 72 k-points, 279 bands, k·p interpolation between the k-points, spin-polarised): 3.0 min on 16 vCPUs (Intel Xeon).", "r²SCAN single point with independent-particle optics (23 atoms, 72 k-points, 1 k-point for the optics, 111 empty bands, spin-polarised): 2.4 min on 16 vCPUs (Intel Xeon).", "Together these used 2.1 vCPU-hours."]}}